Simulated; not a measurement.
{"formula": "TiV2Rh", "space_group": "F-43m", "property": "magnetic moments under pressure", "method": {"name": "r²SCAN, from cells of slightly less and more volume with the shape and atoms relaxed, at 0 K", "program": "dft", "known_error": "In our tests of r²SCAN on three strongly magnetic metals, the net moment's fall with pressure was within 12% of the measured one in two of them, but three times too small in YFe₂, and in 29 crystals whose d ln m/d ln V was 1 or more, another meta-GGA found no magnetic order in half, and typically differed by a factor of two in the rest."}, "notes": ["r²SCAN can give V, Cr or Mn moments that are too large, or that the real metal lacks, and may then make it far too soft. In one test, on ten metals in which a third or more of the atoms were of those elements and had at least 1 μB, three bulk moduli were 24 to 43% below the measured ones, and the rest within 18%.", "The remaining notes are on the crystal's structure and ground state.", "r²SCAN can give a metal moments that are too large, or that the real one lacks, and can choose the wrong order."], "structure": {"cell": {"a": 6.095}, "sites": [["Ti", "4a", 0, 0, 0], ["V", "4b", 0.5, 0.5, 0.5], ["V", "4c", 0.25, 0.25, 0.25], ["Rh", "4d", 0.75, 0.75, 0.75]], "relaxed_in": "r²SCAN", "starting_structure": "a calculated one from the Open Quantum Materials Database"}, "values": {"log_moment_slope_with_log_volume": 3.66, "hydrostatic_bulk_modulus_GPa": 164}, "ground_state": {"method": "r²SCAN", "program": "dft", "energy_above_hull_meV_per_atom": 67, "magnetic_order": "ferrimagnetic"}, "notes_on_the_results": {"notes": ["With 2% less and more volume (steps of 0.02 in ln V), and the shape and atoms relaxed, in the same magnetic order, the pressure changes by +3.44 and −3.12 GPa, which is a bulk modulus of 164 GPa.", "The integral of the spin density's size, which is 0.80 μB per atom, changes by −7.35% when squeezed and by +7.27% when stretched, so d ln m/d ln V is 3.66. The net moment changes by −0.009 and +0.005 μB per formula unit."]}, "run_times": {"this_property": ["r²SCAN relaxation in a fixed cell, 3 runs (4 atoms, 16×16×16 k-mesh, spin-polarised, 1 step): 11 to 18 s each on 16 vCPUs (Intel Xeon), summing to 46 s."]}}